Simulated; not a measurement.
{"series": "Scattering at CuAl2(110), ending in Al that lies 1.35 Å above the next layer, of Al (cut 1), with one point defect in a cell", "what_changes": "the defect", "about": "These values are gathered from the members' own records, and the series may have further members that aren't given here. A pair of members is compared in the methods that have both. The methods disagree on it if two put it in opposite orders, each by more than any stated margin, and it's otherwise too close to tell if one is within that margin. Signs are counted likewise. A percentage is null where the mean size is within the margin. Agreement between methods doesn't show that they're right.", "quantities": [{"quantity": "drift_lost", "methods_and_checks": ["Plane-wave PAW DFT in the DFT code gave the probabilities with which the face reflects each Bloch state at the Fermi level of a half-infinite crystal into each other one. Boltzmann's equation then gave what that costs a current along the face, with the crystal's own band velocities and one mean free path for all states. Nothing is fitted. Structures were relaxed in r²SCAN (with rVV10 under a sheet), in cells about 1 nm wide, but for steps and ordered layers. A learned potential first relaxed any defects and roughness, and annealed or melted any cover that was laid at random, which may have ordered. All methods share those structures. Faces and their endings were chosen by their geometry, and not by their energies. drift_lost is 0 for a face that keeps every electron's velocity along it, and 1 for a diffuse one, and it passes 1 where electrons are turned back. One minus it is the specularity that gives a thick film the same resistivity under Fuchs' boundary condition on this crystal's own Fermi surface. That isn't the one that the free-electron formula would fit, nor the share that keeps its wavevector. The added resistivity times the thickness is for one such face on a film that is much thicker than the mean free path, and doesn't depend on that path. Both are means over the current's directions in the face, unless one is named. A point defect's cross-section is the rise in drift_lost over the flat bare face's, times the area for each defect. The atoms are frozen. Left out are roughness on scales beyond the cell, any conduction by surface states or by a covering layer itself, collisions while an electron lingers at the face, and a thin film's own quantised bands. This method missed its lab check. The main method differed from 14 measured rises in resistivity of thin single-crystal films, of 6 elemental metals, by a factor of 1.8 on average (all too low), with a guessed roughness or cover and the other face diffuse. In the one magnet it was over fourfold too low. It differed from 12 measured effects of covering or roughening a face by a factor of 2.0 on average, and on differences between one metal's covers did hardly better than predicting none. Nearly all of those measurements are from one laboratory. No compound has a firm check. Earlier calculations of scattering at faces missed too. For adsorbates in eight small cells, a cutoff of 570 eV, a thicker slab and a denser self-consistent mesh each moved drift_lost by at most 1.5%, four times the summed k-points by at most 3% (but one bare face's by 7%), and a deeper and finer relaxation by at most 6%. Cells 1.5 times as wide moved it by at most 3% for four rough faces and by +13% for an oxidised one, and raised four lone adsorbates' cross-sections by 0 to 23%. A smearing of 0.2 eV can itself change a face's reflections. Quantum wave packets, in tight-binding models fitted to DFT, were run on wide unrelaxed films 4 to 10 nm thick, with a lifetime of 15 fs. Their rise over the bulk's resistivity was the following multiple of this model's for the same finite film: 1.07 to 1.4 for rough Cu(111) and Cu(100), 1.4 to 1.6 for rough Rh(111), 1.6 to 2.4 for rough Mo(100), 0.8 to 0.9 for flat Cu(111), 1.2 to 1.3 for flat Rh(111), and 1.6 to 1.9 for flat Mo(100). On flat Cu(100) they gave a rise of 2 to 4%, where this model gives under 0.5%."], "members": [{"member": "flat and bare", "r²SCAN": 0.386, "PBEsol": 0.377, "LAK": 0.391}, {"member": "one adsorbed Al in the cell", "note": "It has one in each 163 Å².", "r²SCAN": 0.481, "PBEsol": 0.46, "LAK": 0.48}, {"member": "one adsorbed C in the cell", "note": "It has one in each 163 Å².", "r²SCAN": 0.647, "PBEsol": 0.626, "LAK": 0.651}, {"member": "one adsorbed Cl in the cell", "note": "It has one in each 163 Å².", "r²SCAN": 0.482, "PBEsol": 0.468, "LAK": 0.488}, {"member": "one adsorbed Cu in the cell", "note": "It has one in each 163 Å².", "r²SCAN": 0.409, "PBEsol": 0.388, "LAK": 0.414}, {"member": "one adsorbed F in the cell", "note": "It has one in each 163 Å².", "r²SCAN": 0.484, "PBEsol": 0.466, "LAK": 0.486}, {"member": "one adsorbed H in the cell", "note": "It has one in each 163 Å².", "r²SCAN": 0.44, "PBEsol": 0.427, "LAK": 0.446}, {"member": "one adsorbed N in the cell", "note": "It has one in each 163 Å².", "r²SCAN": 0.657, "PBEsol": 0.643, "LAK": 0.656}, {"member": "one adsorbed O in the cell", "note": "It has one in each 163 Å².", "r²SCAN": 0.554, "PBEsol": 0.536, "LAK": 0.559}, {"member": "one adsorbed Ru in the cell", "note": "It has one in each 163 Å². Its own record has a doubt.", "r²SCAN": 0.639, "PBEsol": 0.612, "LAK": 0.646}, {"member": "one adsorbed S in the cell", "note": "It has one in each 163 Å².", "r²SCAN": 0.508, "PBEsol": 0.494, "LAK": 0.51}, {"member": "one adsorbed Si in the cell", "note": "It has one in each 163 Å².", "r²SCAN": 0.575, "PBEsol": 0.553, "LAK": 0.578}, {"member": "one adsorbed Ta in the cell", "note": "It has one in each 163 Å². Its own record has a doubt.", "r²SCAN": 0.617, "PBEsol": 0.591, "LAK": 0.622}, {"member": "one adsorbed Ti in the cell", "note": "It has one in each 163 Å².", "r²SCAN": 0.578, "PBEsol": 0.553, "LAK": 0.581}, {"member": "one of its outermost Al atoms missing from the cell", "note": "It has one in each 163 Å².", "r²SCAN": 0.613, "PBEsol": 0.59, "LAK": 0.619}], "agreement": {"margin": 0.02, "all methods": {"on_each_member's_sign": {"agree": 15, "disagree": 0}, "on_each_pair's_order": {"agree": 94, "disagree": 0, "too_close_to_tell": 11}}, "PBEsol against r²SCAN": {"on_each_member's_sign": {"agree": 15, "disagree": 0}, "on_each_pair's_order": {"agree": 94, "disagree": 0, "too_close_to_tell": 11}, "mean_difference": -0.0191, "mean_absolute_difference_as_percent_of_the_mean_size": 3.5, "mean_absolute_difference_in_changes_between_members_as_percent_of_their_mean_size": 6.0}, "LAK against r²SCAN": {"on_each_member's_sign": {"agree": 15, "disagree": 0}, "on_each_pair's_order": {"agree": 96, "disagree": 0, "too_close_to_tell": 9}, "mean_difference": 0.0038, "mean_absolute_difference_as_percent_of_the_mean_size": 0.8, "mean_absolute_difference_in_changes_between_members_as_percent_of_their_mean_size": 2.6}}}]}